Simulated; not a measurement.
{"formula": "Ba3SrPa2N6", "space_group": "C2/m", "property": "band gap", "method": {"name": "HSE06, without phonons or spin–orbit coupling, but for the values that name the coupling", "program": "dft", "known_error": "In our three tests on gaps that end in an empty f level, HSE06 without spin–orbit coupling lay 0 to 1.1 eV above the measured optical gap."}, "notes": ["The change that spin–orbit coupling makes to the gap is from HSE06 made self-consistent with it.", "Coordinates of k are in the reciprocal axes of the conventional cell.", "The remaining notes are on the crystal's structure and ground state.", "Few compounds of Pa have been made, so a missing competing phase is likelier than usual.", "The ground state's two gaps alone don't show whether spin–orbit coupling has inverted the bands."], "values": {"band_gap_eV": 0.9, "gap_type": "direct", "valence_top_at": "zone-boundary point k = (1, 0, 0)", "conduction_bottom_at": "zone-boundary point k = (1, 0, 0)", "least_direct_gap_eV": 0.9, "band_gap_with_spin_orbit_eV": 0.74, "least_direct_gap_with_spin_orbit_eV": 0.74}, "structure": {"cell": {"a": 16.67, "b": 3.725, "c": 7.631, "beta": 106.03}, "sites": [["Ba", "2a", 0, 0, 0], ["Ba", "4i", 0.3374, 0, 0.6715], ["Sr", "2c", 0, 0, 0.5], ["Pa", "4i", 0.3307, 0, 0.1703], ["N", "4i", 0.1736, 0, 0.6314], ["N", "4i", 0.1874, 0, 0.0506], ["N", "4i", 0.4643, 0, 0.2363]], "relaxed_in": "r²SCAN", "starting_structure": "a calculated one from the Alexandria database"}, "ground_state": {"method": "r²SCAN", "program": "dft", "energy_above_hull_meV_per_atom": 13, "band_gap_eV": 0.21, "band_gap_with_spin_orbit_eV": 0.08, "magnetic_order": "none"}, "run_times": {"this_property": ["HSE06 single point with band energies, 6 runs (12 atoms): from 61 s (36 k-points, bands at 1 k-point) to 3.4 min (80 k-points, bands at 5 k-points) on 16 vCPUs (Intel Xeon), summing to 14 min.", "HSE06 single point, 3 runs (12 atoms): from 74 s (36 k-points) to 2.1 min (80 k-points) on 16 vCPUs (Intel Xeon), summing to 5.2 min.", "HSE06+SOC single point (12 atoms, 80 k-points): 2.3 h on 16 vCPUs (Intel Xeon).", "HSE06+SOC single point with band energies (12 atoms, 80 k-points, bands at 5 k-points): 20 min on 32 vCPUs (Intel Xeon).", "Together these used 53 vCPU-hours."]}}